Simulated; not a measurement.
{"formula": "FeNi2Al4", "space_group": "R-3m", "property": "relaxed structure and formation energy", "method": {"name": "r²SCAN", "program": "dft", "known_error": "On magnetic metals in our tests, it missed measured formation enthalpies by 0.08 eV per atom and volumes by 2% on average. Its competing phases and elements may have used any of our builds. Put on one zero, their energies agreed within 0.13 meV per atom in nine of ten, but about one magnetic run in fifty ended in another state."}, "notes": ["A learned potential took the relaxation's first steps, and DFT finished it. No distortion of lower symmetry was looked for, except any that an order of spins or orbitals brings, so the crystal may be unstable against one.", "The hull is built from a list of measured and predicted phases of these elements, in the same method. Most of those were relaxed by a learned potential and then loosely by DFT, which in a few left the potential's cell as it was.", "In our tests the cohesive energies of 22 transition metals missed by 0.4 eV per atom on average, and a compound carries its elements' errors in proportion.", "The states at the Fermi level are averaged over about 0.1 eV.", "A label such as Al1 counts that element's sites, in the structure's order.", "The formation energy is relative to ferromagnetic bcc Fe, ferromagnetic fcc Ni and fcc Al.", "Our list of phases has no other structure of this formula, so none was compared.", "r²SCAN puts the magnetic metals Cr, Fe and Co too low in energy beside many of their compounds, so one that has been made can seem unstable, most of all where that element is among its competing phases. In our tests, the formation energies of CoSb, Co₂P, Zr₂Co, HfCo₂, FeGe, FeSi and Cr₃Si lay about 0.1 to 0.2 eV per atom above measured ones, but those of Pt's alloys with Cr or Fe (CrPt₃, FePt, FePt₃ and Fe₃Pt) lay about as far below.", "A non-collinear magnetic order, of which none was calculated, may be lower.", "r²SCAN can give a metal moments that are too large, or that the real one lacks, and can choose the wrong order."], "caution": "Some of these results are doubtful; see the notes after them.", "values": {"formation_energy_eV_per_atom": -0.507, "energy_above_hull_meV_per_atom": 19, "cohesive_energy_eV_per_atom": 4.56, "band_gap_eV": 0.0, "states_at_fermi_level_per_eV_per_atom": 0.25, "unenhanced_sommerfeld_coefficient_mJ_per_K2_per_mol_of_atoms": 0.58, "density_g_per_cm3": 5.08, "volume_Å3_per_atom": 13.13, "magnetic_order": "antiferromagnetic", "kind_of_order_is_decided_in_this_method": true, "net_moment_μB_per_formula_unit": 0.0, "dimensions_of_bonding": 3, "is_polar": false, "nearest_neighbours_Å": {"Ni–Al": 2.42, "Fe–Al": 2.51}, "neighbours": {"Fe": "8 Al (6 at 2.51 and 2 at 2.52 Å) and 6 Ni at 2.80 Å", "Ni": "8 Al at 2.42 to 2.52 Å and 3 Fe at 2.80 Å", "Al1": "4 Ni (1 at 2.43 and 3 at 2.52 Å), 1 Fe at 2.52 Å and 6 Al (3 at 2.76 and 3 at 2.83 Å)", "Al2": "4 Ni (3 at 2.42 and 1 at 2.47 Å), 3 Fe at 2.51 Å and 3 Al at 2.83 Å"}, "shortest_distances_of_other_pairs_Å": {"Ni–Ni": 3.88}, "lowest_mixture_of_other_formulas": [{"formula": "Ni2Al3", "space_group": "P-3m1", "share_of_atoms": 0.714, "formation_energy_eV_per_atom": -0.64, "structure_is_from": "the Materials Project"}, {"formula": "Fe3Al4", "space_group": "C2/m", "share_of_atoms": 0.2, "formation_energy_eV_per_atom": -0.251, "structure_is_by_analogy": true}, {"formula": "Fe2Al", "space_group": "P-3m1", "share_of_atoms": 0.086, "formation_energy_eV_per_atom": -0.227, "structure_is_from": "Alexandria"}], "energy_above_that_mixture_meV_per_atom": 19}, "structure": {"cell": {"a": 4.038, "c": 19.517}, "sites": [["Fe", "3a", 0, 0, 0], ["Ni", "6c", 0, 0, 0.2537], ["Al", "6c", 0, 0, 0.129], ["Al", "6c", 0, 0, 0.3803]], "relaxed_in": "r²SCAN", "before_relaxation": {"source": "a calculated one from the Alexandria database", "space_group": "R-3m", "cell": {"a": 4.042, "c": 19.627}, "sites": [["Fe", "3a", 0, 0, 0], ["Ni", "6c", 0, 0, 0.2528], ["Al", "6c", 0, 0, 0.1278], ["Al", "6c", 0, 0, 0.3779]]}}, "notes_on_the_results": {"notes": ["The relaxed crystal is itself among the listed phases, one from Alexandria.", "In its magnetic order, a distortion strains the crystal by up to 1.7% and shifts atoms by up to 0.06 Å, which is averaged out in the structure that is given."]}, "run_times": {"relaxation_and_ground_state": ["The learned potential PET-OMat, first guess at the structure, which DFT may not use (7 atoms): 10 s on 4 vCPUs (AMD EPYC).", "r²SCAN single point, 8 runs: from 5 s (7 atoms, 500 k-points, light settings) to 22 s (14 atoms, 256 k-points, spin-polarised, light settings) on 4 vCPUs (AMD EPYC), summing to 96 s.", "r²SCAN single point, 13 runs (spin-polarised): from 8 s (14 atoms, 256 k-points, light settings) to 24 s (28 atoms, 128 k-points, light settings) on 16 vCPUs (AMD EPYC), summing to 3.0 min.", "r²SCAN relaxation, 6 runs (spin-polarised): from 10 s (7 atoms, 392 k-points, 6 steps) to 31 s (28 atoms, 120 k-points, 5 steps) on 16 vCPUs (AMD EPYC), summing to 99 s.", "r²SCAN single point with band energies (14 atoms, 490 k-points, bands at 366 k-points, spin-polarised): 27 s on 16 vCPUs (AMD EPYC).", "Together these used 89 vCPU-minutes."]}}